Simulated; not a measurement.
{"formula": "ScTaB4", "space_group": "P6/mmm", "property": "relaxed structure and formation energy", "method": {"name": "r²SCAN", "program": "dft", "known_error": "On alloys and other crystals with few anions or none in our tests, it missed measured formation enthalpies by 0.05 eV per atom and volumes by 1.5% on average. Its competing phases and elements may have used any of our builds. Put on one zero, their energies agreed within 0.13 meV per atom in nine of ten, but about one magnetic run in fifty ended in another state."}, "notes": ["A learned potential took the relaxation's first steps, and DFT finished it. No distortion of lower symmetry was looked for, except any that an order of spins or orbitals brings, so the crystal may be unstable against one.", "The values with spin–orbit coupling rest on a further run, with no atom moved. All the others leave it out.", "The hull is built from a list of measured and predicted phases of these elements, in the same method. Most of those were relaxed by a learned potential and then loosely by DFT, which in a few left the potential's cell as it was.", "In our tests the cohesive energies of 22 transition metals missed by 0.4 eV per atom on average, and a compound carries its elements' errors in proportion.", "The states at the Fermi level are averaged over about 0.1 eV.", "The formation energy is relative to hcp Sc (ferromagnetic in r²SCAN, unlike the real metal; the moments lower that metal by about 40 meV per Sc atom), bcc Ta and α-rhombohedral B."], "structure": {"cell": {"a": 3.083, "c": 6.876}, "sites": [["Sc", "1a", 0, 0, 0], ["Ta", "1b", 0, 0, 0.5], ["B", "4h", "1/3", "2/3", 0.2559]], "relaxed_in": "r²SCAN", "before_relaxation": {"source": "a calculated one from the Open Quantum Materials Database", "space_group": "P6/mmm", "cell": {"a": 3.091, "c": 6.87}, "sites": [["Sc", "1a", 0, 0, 0], ["Ta", "1b", 0, 0, 0.5], ["B", "4h", "1/3", "2/3", 0.2551]]}}, "values": {"formation_energy_eV_per_atom": -0.937, "energy_above_hull_meV_per_atom": 11, "cohesive_energy_eV_per_atom": 7.06, "band_gap_eV": 0.0, "states_at_fermi_level_per_eV_per_atom": 0.13, "unenhanced_sommerfeld_coefficient_mJ_per_K2_per_mol_of_atoms": 0.32, "density_g_per_cm3": 7.89, "volume_Å3_per_atom": 9.44, "magnetic_order": "none", "formation_energy_with_spin_orbit_eV_per_atom": -0.935, "band_gap_with_spin_orbit_eV": 0.0, "states_at_fermi_level_with_spin_orbit_per_eV_per_atom": 0.14, "dimensions_of_bonding": 3, "is_polar": false, "nearest_neighbours_Å": {"B–B": 1.78, "Ta–B": 2.45, "Sc–B": 2.5}, "neighbours": {"Sc": "12 B at 2.50 Å, 6 Sc at 3.08 Å and 2 Ta at 3.44 Å", "Ta": "12 B at 2.45 Å, 6 Ta at 3.08 Å and 2 Sc at 3.44 Å", "B": "3 B at 1.78 Å, 3 Ta at 2.45 Å and 3 Sc at 2.50 Å"}, "lowest_mixture_of_other_formulas": [{"formula": "Sc2TaB6", "space_group": "P6/mmm", "share_of_atoms": 0.5, "formation_energy_eV_per_atom": -0.957, "structure_is_from": "Alexandria"}, {"formula": "ScTa2B6", "space_group": "R-3m", "share_of_atoms": 0.5, "formation_energy_eV_per_atom": -0.892, "structure_is_from": "our own calculations"}], "energy_above_that_mixture_meV_per_atom": -12}, "notes_on_the_results": {"notes": ["The crystal lies 11 meV per atom above another structure of this formula, one from Alexandria in space group Immm. That structure has a formation energy of −0.948 eV per atom and 9.4 Å³ per atom, and is listed with 6 atoms in its primitive cell. On its own mesh of k-points, that structure's gap is zero in r²SCAN.", "No lower state came from starting with parallel spins.", "Its electrons could fill whole bands, but these overlap the next by at least 0.82 eV."]}, "run_times": {"relaxation_and_ground_state": ["The learned potential PET-MAD, first guess at the structure, which DFT may not use (6 atoms): 16 s on 4 vCPUs (AMD EPYC).", "r²SCAN single point, 5 runs (6 atoms): from 5 s (256 k-points, spin-polarised) to 6 s (720 k-points, spin-polarised, light settings) on 4 vCPUs (AMD EPYC), summing to 28 s.", "r²SCAN relaxation (6 atoms, 864 k-points, 5 steps): 7 s on 4 vCPUs (AMD EPYC).", "r²SCAN single point with band energies (6 atoms, 1,014 k-points, bands at 300 k-points): 7 s on 4 vCPUs (AMD EPYC).", "r²SCAN single point with density of states (6 atoms, 500 k-points, 4,000-point k-mesh for the density of states): 6 s on 4 vCPUs (AMD EPYC).", "r²SCAN+SOC single point with density of states (6 atoms, 500 k-points, 4,000-point k-mesh for the density of states): 11 s on 16 vCPUs (AMD EPYC).", "Together these used 7.2 vCPU-minutes."]}}